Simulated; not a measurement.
{"formula": "TaNb6W3", "space_group": "P2_1/m", "property": "orbital make-up of the electronic states", "method": {"name": "r²SCAN, with Löwdin's projections of the states", "program": "our DFT code", "known_error": "In our tests on 61 crystals, our DFT code and VASP agreed within 0.05 eV on a centre and 1 point on a share nine times in ten, but another choice of orbitals often changes a share by 10 to 60% of itself, and typically moves a centre by 0.1 eV, or by 0.3 for an early metal's d and 0.7 for a metal's p."}, "notes": ["Our DFT code projects the states on free atoms' orbitals, made orthogonal by Löwdin's method, and our own script averages over energy, so counts and shares are approximate.", "A shell's centre is the mean energy of the middle 80% of its filled states, over all its element's atoms, and its marks are the means around their 10% and 90% points. Its count includes its share of the bonds, so a formally empty shell has one too.", "Energies are from the Fermi level, and states are counted down to −17 eV. A shell may have gaps between its marks, so its centre is a mean and needn't be a level. Weight in a distant band can pull a mark far out, and the centre too.", "Densities of states are of both spins, and are converged to about 5%, except beside narrow peaks and in dips. Those at the Fermi level are averaged over about 0.1 eV, so beside a steep edge they take in its tail.", "The rest of the states lies in shells that aren't named, such as most elements' outer s, or in no orbital, as between the atoms. Most metals' empty p shells aren't projected on, so their neighbours' counts and shares take in part of that weight.", "These states are calculated without spin–orbit coupling, which would split Ta 5d and W 5d."], "structure": {"cell": {"a": 7.976, "b": 4.59, "c": 9.787, "beta": 105.29}, "sites": [["Ta", "2e", 0.0484, 0.25, 0.4032], ["Nb", "2e", 0.1595, 0.25, 0.7053], ["Nb", "2e", 0.3541, 0.25, 0.2992], ["Nb", "2e", 0.5492, 0.25, 0.9013], ["Nb", "2e", 0.7413, 0.25, 0.4964], ["Nb", "2e", 0.8521, 0.25, 0.797], ["Nb", "2e", 0.9458, 0.25, 0.0975], ["W", "2e", 0.2506, 0.25, 0.0011], ["W", "2e", 0.4497, 0.25, 0.6003], ["W", "2e", 0.6497, 0.25, 0.1988]], "relaxed_in": "r²SCAN", "starting_structure": "a calculated one from the Alexandria database"}, "values": {"filled_shells": {"Ta 5d": {"electrons_per_atom": 3.9, "centre_eV": -1.71, "lower_mark_eV": -3.6, "upper_mark_eV": -0.3}, "Nb 4d": {"electrons_per_atom": 4.3, "centre_eV": -1.9, "lower_mark_eV": -3.8, "upper_mark_eV": -0.4}, "W 5d": {"electrons_per_atom": 4.9, "centre_eV": -1.95, "lower_mark_eV": -3.7, "upper_mark_eV": -0.5}}, "states_at_the_fermi_level_per_eV_per_atom": 0.95, "mean_states_per_eV_per_atom_in_ranges_from_the_fermi_level": {"−1.5 to 0 eV": 1.3, "−0.3 to 0 eV": 1.12, "0 to 0.3 eV": 0.78, "0 to 1.5 eV": 0.5}, "shares_at_the_fermi_level_percent": {"Nb 4d": 53, "W 5d": 22, "Ta 5d": 11, "the rest": 14}, "states_at_the_fermi_level_per_eV_per_atom_of_its_element": {"Ta 5d": 1.0, "Nb 4d": 0.83, "W 5d": 0.7}}, "ground_state": {"method": "r²SCAN", "program": "our DFT code", "energy_above_hull_meV_per_atom": 30, "magnetic_order": "none"}, "notes_on_the_results": {"notes": ["Within 1.5 eV of the Fermi level the density of states, per eV and atom and averaged over about 0.1 eV, is highest (1.69) at −0.55 eV. It stays above half of that from −2.18 to +0.13 eV, which reaches beyond those 1.5 eV. Within 1.5 eV of the Fermi level it is lowest (0.40) at +0.80 eV."]}, "run_times": {"this_property": ["Our DFT code, r²SCAN single point with density of states (20 atoms, 160 k-points, 882-point k-mesh for the density of states): 2.8 min on 16 vCPUs (Intel Xeon)."]}}